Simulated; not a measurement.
{"formula": "Yb4OCl6", "space_group": "P6_3mc", "property": "dielectric response", "method": {"name": "r²SCAN perturbation theory, at 0 K", "program": "dft", "known_error": "In our tests against measurements, in r²SCAN, electronic permittivities under 5, in transition metals' compounds, were typically 10% off (4 crystals), and static ones under 20 were 4% off (85, mostly measured at room temperature)."}, "notes": ["In our tests on crystals that have gaps under 1.5 eV and no Pb or Bi, the electronic permittivity was up to 40% off.", "The indices and the reflectance, at normal incidence, hold well below the gap and above the vibrations, and the polarisability is by Clausius and Mossotti's relation. A single permittivity is a mean over directions, and the single index and the reflectance follow from the mean electronic permittivity. The principal indices are listed lowest first, and the birefringence is their spread.", "Tensors have x along a and y in the plane of a and b, and a Born tensor is that of the atom at its site's listed position, with a row for each direction of the field. An element's sites are numbered in the structure's order.", "The listed frequencies are harmonic, at Γ and transverse, with each degenerate set given once. Stability away from Γ wasn't calculated.", "The static permittivity is for a cell that keeps its shape, so it leaves out any part from a piezoelectric strain.", "The remaining notes are on the crystal's structure and ground state.", "r²SCAN binds trivalent Yb too weakly, by about 0.6 eV for each Yb atom beyond its usual error, and divalent YbCl₂ by 0.4, in our tests against measurement.", "r²SCAN puts ytterbium's filled 4f states too high, so the real gap may be much wider than r²SCAN's.", "With spin–orbit coupling a gap in r²SCAN is usually too narrow, so it needn't be nearer the real one than the gap without."], "caution": "Some of these results are doubtful; see the notes after them.", "values": {"static_permittivity": 9.73, "electronic_permittivity": 4.21, "ionic_permittivity": 5.52, "refractive_index": 2.05, "principal_refractive_indices": [2.033, 2.033, 2.09], "birefringence": 0.057, "reflectance_below_the_gap": 0.119, "electronic_polarisability_Å3_per_formula_unit": 29.8, "static_permittivity_tensor": [[9.8, 0, 0], [0, 9.8, 0], [0, 0, 9.58]], "electronic_permittivity_tensor": [[4.13, 0, 0], [0, 4.13, 0], [0, 0, 4.37]], "born_charges_e": [{"site": "Yb1", "mean": 2.36, "tensor": [[2.13, 0, 0], [0, 2.13, 0], [0, 0, 2.82]]}, {"site": "Yb2", "mean": 2.4, "tensor": [[2.42, -0.04, -0.16], [-0.04, 2.38, 0.09], [-0.14, 0.08, 2.39]]}, {"site": "O", "mean": -2.21, "tensor": [[-2.16, 0, 0], [0, -2.16, 0], [0, 0, -2.31]]}, {"site": "Cl1", "mean": -1.2, "tensor": [[-1.1, -0.22, -0.11], [-0.22, -1.35, 0.06], [-0.07, 0.04, -1.15]]}, {"site": "Cl2", "mean": -1.25, "tensor": [[-1.21, 0.08, -0.03], [0.08, -1.12, 0.02], [-0.04, 0.03, -1.41]]}], "infrared_active_frequencies_cm-1": [51, 73, 87, 99, 101, 121, 138, 143, 157, 161, 171, 172, 198, 205, 230, 403, 411], "permittivity_that_each_adds": [0.21, 0.01, 0.69, 0.9, 0.14, 0.82, 0.25, 1.58, 0.03, 0.18, 0.22, 0.05, 0.04, 0.0, 0.04, 0.23, 0.13], "other_optical_frequencies_cm-1": [36, 49, 55, 58, 58, 64, 93, 103, 103, 105, 120, 137, 141, 142, 150, 164, 172, 202, 204, 206, 214, 223, 224, 404, 412], "highest_polar_longitudinal_frequency_cm-1": 432}, "structure": {"cell": {"a": 9.051, "c": 6.819}, "sites": [["Yb", "2b", "1/3", "2/3", 0], ["Yb", "6c", 0.1976, 0.8024, 0.4334], ["O", "2b", "1/3", "2/3", 0.3256], ["Cl", "6c", 0.1384, 0.8616, 0.0464], ["Cl", "6c", 0.4643, 0.5357, 0.7213]], "relaxed_in": "r²SCAN", "starting_structure": "a calculated one from the Materials Project"}, "ground_state": {"method": "r²SCAN", "program": "dft", "energy_above_hull_meV_per_atom": 0, "magnetic_order": "none"}, "notes_on_the_results": {"notes": ["The least direct gap is only 0.97 eV in r²SCAN, whose gaps are usually too narrow, so the electronic permittivity and the figures that grow with it may be too large. In our tests r²SCAN's ε∞ was 7% above measurement in GaAs, but 29% in Cu₂O, whose band edge has d states.", "Of the 5.52 that the ions add to the mean permittivity, 1.58 comes from the vibration at 143 cm⁻¹ (kinetic energy 87% Cl and 13% Yb), 0.90 from that at 99 cm⁻¹ (76% Cl and 24% Yb) and 0.82 from that at 121 cm⁻¹ (81% Cl and 19% Yb). The lowest vibration that adds 0.1 or more is at 51 cm⁻¹ (91% Yb), and adds 0.21. The polar vibrations' mean frequency, weighted by what each adds and taken over inverse squares, is 111 cm⁻¹.", "The lowest optical vibration's kinetic energy is 91% Yb, and the highest one's 96% O.", "Spin–orbit coupling more than halves the gap in r²SCAN, so these values, which leave it out, may be far off.", "The remaining notes are on the crystal's structure and ground state.", "The ground state's band edges weren't searched for again with spin–orbit coupling, so its gap with that may be too wide."]}, "run_times": {"this_property": ["r²SCAN DFPT Γ-point phonons, permittivity and Born charges with their ground state (22 atoms, 80 k-points, 96-point k-mesh for the field's response in a reduced basis): 54 min on 16 vCPUs (AMD EPYC)."]}}